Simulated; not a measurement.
{"conductor": "W (bcc)", "boundary": "Σ25 (710)[001] symmetric tilt boundary", "disorientation_deg": 16.3, "series": ["The resistance of grain boundaries in W (bcc): symmetric tilt about [001]", "The resistance of the Σ25 (710)[001] symmetric tilt boundary in cubic conductors"], "method": "Landauer transmission at zero bias between two semi-infinite perfect crystals, from plane-wave PAW DFT in our DFT code, in r²SCAN, PBEsol, LAK (the meta-GGA of Lebeda, Aschebrock and Kümmel) and PBEsol+SOC (with spin–orbit coupling), all on one structure. The junction's potential comes from a slab of 121 atoms, with about 15 Å or more of each crystal, k-points that span 38 Å or more, a Gaussian smearing of 0.1 eV and no search for lower electronic states. Each crystal's potential comes from a bulk run of its own. The plane waves fade out smoothly around 330 eV in r²SCAN, 330 eV in PBEsol, 570 eV in LAK and 330 eV in PBEsol+SOC. The conductance per area, G, is averaged over the electrons' energies at 300 K, with the atoms at rest, and is summed over 629 inequivalent k-points in r²SCAN, which the program refined. With G₁ and G₂ the perfect crystals' ballistic conductances, the specific resistance is 1/G − (1/G₁ + 1/G₂)/2, a formula that takes the arriving electrons' directions to be randomised. 1 fΩ m² is 10⁻¹⁵ Ω m². In r²SCAN, PBEsol, LAK and PBEsol+SOC we left out the program's second self-consistent run, at 300 K and on refined k-points.", "structure_found_by": "The clean boundary is flat, ordered and at 0 K. 1,241 trials on interatomic potentials, ranked by the learned potential PET-MAD, proposed its forms. r²SCAN relaxed the best in a periodic bicrystal, whose boundaries are about 13 Å apart, and this is the lowest that ended soundly, or the simplest that ties with it. It was then set between two perfect crystals at r²SCAN's lattice, which were held at the offset of that bicrystal's grains, and r²SCAN relaxed the 25 Å between them again, in a slab with about 7 Å or more of each.", "tests": "On 15 ordered grain boundaries in 11 conductors, 25 Å of each crystal in the slab changed the resistance by at most 0.5%. Relaxing a region about 10 Å thicker around each of those boundaries changed its resistance by at most 2%. As a second code, SIESTA with TBtrans repeated 200 of our smaller ordered boundaries in PBEsol, on the same structures and by the same formula. Of those, 95 had a guest, and 183 were drawn at random. It gave no result on 2 more. Our DFT code's whole resistance differed from SIESTA's by a median 1.3%, and by at most 20%.", "lab_check": "This method missed its lab check. As a share of what measured polycrystals show for each boundary crossed, which is itself uncertain by up to twofold, the median resistance of clean coincidence boundaries was about 90% in Al, 20% in Cu and 20% in Ni. Against less certain measurements it was about 50% in Au and 80% in Mo. Aluminium's coherent twin resisted 9 times as much as in its one measurement, in each of two programs. Earlier studies by this method missed too, as real boundaries in bulk metals resisted more than the calculated ones.", "results": {"r²SCAN": {"specific_resistance_fOhm_m2": 0.691, "conductance_per_fOhm_m2": 0.5485, "perfect_crystal's_ballistic_conductance_per_fOhm_m2": 0.883, "percent_of_channels_reflected": 37.9, "program's_estimate_of_the_k_sum's_error_in_the_conductance_percent": 0.9}, "PBEsol": {"specific_resistance_fOhm_m2": 0.637, "conductance_per_fOhm_m2": 0.5972, "perfect_crystal's_ballistic_conductance_per_fOhm_m2": 0.964, "percent_of_channels_reflected": 38.0, "program's_estimate_of_the_k_sum's_error_in_the_conductance_percent": 0.8}, "LAK": {"specific_resistance_fOhm_m2": 0.785, "conductance_per_fOhm_m2": 0.4834, "perfect_crystal's_ballistic_conductance_per_fOhm_m2": 0.779, "percent_of_channels_reflected": 38.0, "program's_estimate_of_the_k_sum's_error_in_the_conductance_percent": 0.9}, "PBEsol+SOC": {"specific_resistance_fOhm_m2": 0.802, "conductance_per_fOhm_m2": 0.4925, "perfect_crystal's_ballistic_conductance_per_fOhm_m2": 0.814, "percent_of_channels_reflected": 39.5, "program's_estimate_of_the_k_sum's_error_in_the_conductance_percent": 0.9}}, "range_across_methods_as_percent_of_their_mean": 22.6, "resistivity_that_one_such_boundary_across_a_line_every_10_nm_would_add_uOhm_cm": {"r²SCAN": 6.91, "PBEsol": 6.37, "LAK": 7.85, "PBEsol+SOC": 8.02}, "copper_calculated_likewise": {"boundary": "Σ5 (210)[001] symmetric tilt boundary", "specific_resistance_fOhm_m2": {"r²SCAN": 0.142, "PBEsol": 0.14, "LAK": 0.146}, "this_boundary's_over_that": {"r²SCAN": 4.9, "PBEsol": 4.5, "LAK": 5.4}}, "the_boundary": {"about": "In r²SCAN, for the clean boundary in the periodic bicrystal. A bond joins atoms within 3.83 Å. An atom is disturbed if its neighbours lie, as a root mean square, over a tenth of the shortest bond from their places in either grain.", "lattice_constants_A": [3.169, 3.169, 3.169], "energy_J_m2": 2.242, "excess_volume_A3_per_A2": 0.21, "repeat's_area_A2": 35.5, "the_boundary's_plane_is": "a mirror", "disturbed_atoms_per_nm2": 19.7, "net_bonds_missing_per_nm2": 8.4, "shortest_distances_A": {"bicrystal": {"W–W": 2.58}, "bulk": {"W–W": 2.74}}}, "its_electrons": {"method": "r²SCAN", "percent_reflected_at_0.15_eV_below_the_Fermi_level_at_it_and_0.15_eV_above": [39, 38, 38], "least_and_most_Bader_charge_e": {"between_the_crystals": {"W": [-0.07, 0.11]}, "in_the_lower_crystal": {"W": 0.0}}}, "structure": {"repeat_in_the_plane_A": [[3.169, 0.0, 0.0], [-1.5845, 11.2041, 0.0]], "lower_crystal": {"fills_the_heights_below_A": 0.332, "vectors_A": [[3.169, 0.0, 0.0], [1.5845, 11.2041, 0.0], [0.0, -3.1371, 0.4482]], "atoms_A": [["W", -0.792, 5.602, 6.382]]}, "atoms_between_A": [["W", 2.377, 1.565, 0.552], ["W", 0.792, 9.633, 1.001], ["W", 0.792, 6.5, 1.45], ["W", 0.792, 3.358, 1.89], ["W", 0.792, 0.215, 2.344], ["W", -0.792, 8.288, 2.802], ["W", 2.377, 5.156, 3.243], ["W", 2.377, 2.01, 3.679], ["W", 0.792, 10.074, 4.148], ["W", 0.792, 6.951, 4.598], ["W", 0.792, 3.812, 5.017], ["W", 0.792, 0.656, 5.471], ["W", -0.792, 8.734, 5.962], ["W", -0.792, 5.619, 6.384], ["W", 2.377, 2.455, 6.778], ["W", 0.792, 10.501, 7.306], ["W", 0.792, 7.405, 7.775], ["W", 0.792, 4.279, 8.125], ["W", 0.792, 1.078, 8.547], ["W", -0.792, 9.151, 9.169], ["W", -0.792, 6.103, 9.555], ["W", 2.377, 2.909, 9.801], ["W", 0.792, 10.864, 10.463], ["W", 0.792, 7.879, 11.098], ["W", 0.792, 4.721, 11.202], ["W", 0.792, 1.472, 11.477], ["W", 2.377, 3.255, 12.764], ["W", -0.792, 6.406, 12.764], ["W", -0.792, 9.672, 12.764], ["W", 0.792, 1.472, 14.051], ["W", 0.792, 4.721, 14.326], ["W", 0.792, 7.879, 14.43], ["W", 0.792, 10.864, 15.065], ["W", 2.377, 2.909, 15.727], ["W", -0.792, 6.103, 15.973], ["W", -0.792, 9.151, 16.359], ["W", 0.792, 1.078, 16.981], ["W", 0.792, 4.279, 17.402], ["W", 0.792, 7.405, 17.753], ["W", 0.792, 10.501, 18.222], ["W", 2.377, 2.455, 18.749], ["W", -0.792, 5.619, 19.144], ["W", -0.792, 8.734, 19.566], ["W", 0.792, 0.656, 20.057], ["W", 0.792, 3.812, 20.511], ["W", 0.792, 6.951, 20.93], ["W", 0.792, 10.074, 21.379], ["W", 2.377, 2.01, 21.849], ["W", 2.377, 5.156, 22.285], ["W", -0.792, 8.288, 22.726], ["W", 0.792, 0.215, 23.184], ["W", 0.792, 3.358, 23.638], ["W", 0.792, 6.5, 24.077], ["W", 0.792, 9.633, 24.527], ["W", 2.377, 1.565, 24.976]], "upper_crystal": {"fills_the_heights_above_A": 25.196, "vectors_A": [[-3.169, 0.0, 0.0], [-1.5845, -11.2041, 0.0], [0.0, 3.1371, 0.4482]], "atoms_A": [["W", -0.792, 5.602, 19.146]]}}, "run_times": ["r²SCAN relaxation between two leads, in our DFT code (87 atoms): 143 s on 32 vCPUs (AMD EPYC 9755).", "r²SCAN transmission in our DFT code (121 atoms): 96 s on one H100.", "PBEsol transmission in our DFT code (121 atoms): 93 s on one H100.", "LAK transmission in our DFT code (121 atoms): 140 s on one H100.", "PBEsol+SOC transmission in our DFT code (121 atoms): 445 s on one H100."]}